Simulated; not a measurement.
{"formula": "RbMgF3", "space_group": "P6_3/mmc", "property": "point defect", "of": {"defect": "interstitial H"}, "method": {"name": "HSE06 supercell at one k-point, with the atoms held where r²SCAN left them after a search in PBEsol, and corrected for its size", "program": "VASP 6.6.1, with our DFT code for the band gap and the permittivities, and pydefect 0.10.1 for the correction", "known_error": "Hydrogen's levels were 0.09 eV from measured ones on average in eight semiconductors, though in wide gaps it came out deep where a shallow state is also seen."}, "notes": ["Charges from +1 to −1 were calculated, in a supercell of 90 atoms whose images lie 10.1 Å apart. There, at one mean-value k-point, away from Γ, VASP relaxed twelve defect structures with PBEsol, and then, with r²SCAN, the best at each charge that the defect held. A relaxation stops, often at its first step in the second functional, once it is predicted to gain under 4 meV more in the first or 8 meV in the second, and that gain is counted. One that runs out of steps may have up to 50 meV left. The size correction (after Kumagai and Oba) uses a static permittivity of 5.6 to 6.0 by axis.", "Only its likeliest places were calculated, so a lower one may have been missed. Only the nearest neighbours are listed, so longer bonds may be left out.", "The remaining notes are on the crystal's structure and ground state.", "The gap of a halide in r²SCAN is typically 25 to 35% too narrow, by our tests."], "caution": "Some of these results are doubtful; see the notes after them.", "structure": {"cell": {"a": 5.827, "c": 14.191}, "sites": [["Rb", "2b", 0, 0, 0.25], ["Rb", "4f", "1/3", "2/3", 0.0977], ["Mg", "2a", 0, 0, 0], ["Mg", "4f", "1/3", "2/3", 0.6528], ["F", "6h", 0.5202, 0.0404, 0.25], ["F", "12k", 0.1659, 0.3318, 0.5797]], "relaxed_in": "r²SCAN", "starting_structure": "a calculated one from the Materials Project"}, "values": {"host_band_gap_eV": 9.3, "stable_charges": [1, -1], "transition_levels": [{"charges": "+1/-1", "above_valence_band_eV": 6.78, "below_conduction_band_eV": 2.51}]}, "ground_state": {"method": "r²SCAN", "program": "our DFT code", "energy_above_hull_meV_per_atom": 0, "magnetic_order": "none"}, "notes_on_the_results": {"notes": ["VASP then ran HSE06 on three of the defect's structures and on the perfect cell, with the atoms held. Those are the states that were stable in r²SCAN or might become so, and the hybrid hasn't tested any other charge. The valence-band top is the perfect cell's highest level, moved by r²SCAN's step from its k-point to the true top, and the gap of 9.3 eV is HSE06's by our DFT code.", "As the Fermi level rises through the gap, the defect's charge goes from +1 to −1. (+1/−1) lies 6.78 eV above the valence-band top and 2.51 eV below the conduction-band bottom. It takes more than one electron at once (negative U), and there the charge 0 lies 0.52 eV higher.", "Counting from the valence-band top, the study from r²SCAN's energies, in the same gap, has (+1/−1) at 6.71 eV.", "At a charge of +1, it has 2 F at 1.09 to 1.23 Å. At a charge of −1, it has 2 Mg at 1.94 to 2.01 Å, 1 F at 2.09 Å and 2 Rb at 2.47 to 2.49 Å, and one F atom has moved 1.1 Å away from it.", "HSE06 often makes so wide a gap too narrow, by a few tenths of an eV or, in the widest, by over 2 eV, so levels may lie further from one edge or both than is given, and one just inside the true gap may be missed.", "Another form of this crystal is 4 meV per atom lower, so this one may be unstable to a distortion that this supercell can't hold."]}, "run_times": {"this_property": ["Our DFT code, r²SCAN single point (30 atoms, 32 k-points): 17 s on 4 vCPUs (AMD EPYC).", "Our DFT code, HSE06 single point (30 atoms, 32 k-points): 97 s on 16 vCPUs (AMD EPYC).", "Our DFT code, r²SCAN single point with band energies (30 atoms, 50 k-points, bands at 4 k-points): 20 s on 4 vCPUs (AMD EPYC).", "Our DFT code, r²SCAN DFPT Γ-point phonons, permittivity and Born charges with their ground state (30 atoms, 32 k-points, further k-points of its own for the field's response): 47 s on 16 vCPUs (AMD EPYC).", "pydefect, finite-size charge corrections, 14 runs: 2 to 3 s each on 4 vCPUs, summing to 33 s.", "Its runs, timed or not, include those on the perfect crystal, and the semilocal search for the defect's structures."]}}